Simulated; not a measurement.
{"property": "adsorption energy", "adsorbate": "SiF2", "adsorbate_name": "silicon difluoride", "adsorbate_formula": "F2Si", "surface": "bare monoclinic HfO₂(-111)", "series": ["Adsorption of SiF2 on bare oxides, changing the oxide", "Adsorption of SiF2 on monoclinic HfO₂(-111), changing how the surface is ended"], "definition": "The energy of the slab with one adsorbate, less those of the relaxed clean slab and the free adsorbate, so that a negative one means binding. It has no zero-point, thermal or spin–orbit term.", "method": "Plane-wave PAW DFT, with a dipole correction and Gaussian smearing of 0.01 eV, extrapolated to none. r²SCAN+rVV10 relaxed the slabs at a cutoff of 570 eV with the Γ point. rev-vdW-DF2, RPBE-D3, HSE06-D3 and ωB97M-V are self-consistent single points on those structures, at 510 eV (570 for ωB97M-V). D3 is the dftd3 library's, with zero damping for RPBE and Becke–Johnson damping for HSE06. The free adsorbate is in a box, at Γ. The DFT code's cutoffs are the middle of a smooth edge, and its single points have its search for lower electronic states. The slab's runs have no spin, and that with the adsorbate was tested for a magnetic state.", "slab": "The slab was cut from the bulk crystal, with 3 trilayers, of which the lowest is held. Its back is bare and relaxed. Its cell has 72 O and 36 Hf, and one adsorbate on one side, which is 0.76 per nm².", "search": "The learned potential PET-MAD with D3 proposed poses from 80 starts and 24 further moves. DFT took a few steps in 2 trials, and went on to relax 2. The search was for the whole molecule, and didn't look for its reactions, whose products may lie much lower. Whichever whole structure was lowest was relaxed further, with a tolerance of 0.005 eV/Å. DFT also started from the structure that was found for it on the like face of ZrO2. Starts were put in contact, so a barrier may lie between the gas and a structure here.", "known_errors": "Against 25 measured energies of small molecules on bare MgO, TiO₂ and ZnO, r²SCAN+rVV10 passed our check. It missed them by 0.12 eV on average (20% of their mean), always binding too strongly, and changes between like cases by 0.08 eV (23%). The other methods' errors in the energies were 9% in rev-vdW-DF2, 17% in RPBE-D3, 24% in HSE06-D3 and 19% in ωB97M-V. None of those adsorbates had F or Si, so this case counts as unchecked. In 76 adsorptions of molecules on silicon and, less often, its oxide and nitride, mostly weak ones, the mean differences from our values corrected to CCSD(T) were 8% (0.05 eV) for r²SCAN+rVV10, 10% for rev-vdW-DF2, 12% for ωB97M-V, 15% for RPBE-D3 and 17% for HSE06-D3. In 70 random cases, two searches that were at least as thorough as this one differed by over 0.05 eV in five (by up to 1.2 eV, or about 50%), and in a sixth only one of them found a minimum with the molecule whole. So a lower structure is missed in a few per cent or more. In 25 cases, 1.3 to 2 times the area moved the energy by 0.02 eV on average (1%), and 0.19 at most. In 27 cases on nine crystalline faces, a slab half as thick again moved it by 0.01 eV on average (1%) and 0.08 at most, but on rutile TiO₂(110) the thickness moved it by up to 0.3 eV (12%).", "adsorption_energy_eV": {"r²SCAN+rVV10": -2.75, "rev-vdW-DF2": -2.29, "RPBE-D3": -1.94, "HSE06-D3": -2.68, "ωB97M-V": -2.76}, "agreement": "The 5 functionals agree on the sign. They span 0.82 eV, or 30% of r²SCAN+rVV10's value.", "in_r²SCAN+rVV10": {"geometry": {"about": "A bond here is a distance within 0.4 Å of the sum of two covalent radii, or 0.3 Å with H.", "binding": "2 of its F are each bonded to 1 Hf of the surface; its Si is bonded to 1 O of the surface.", "bonds_to_the_surface": {"adsorbate F (which had bonds to 1 Si) to surface Hf (which had bonds to 6 O)": {"ang": [2.2, 2.25], "bond_index_ICOBI": [0.34, 0.3]}, "adsorbate Si (which had bonds to 2 F) to surface O (which had bonds to 2 Hf)": {"ang": [1.68], "bond_index_ICOBI": [0.78]}}, "height_of_its_lowest_F_over_the_outermost_O_ang": 0.7, "its_most_changed_bonds_free_and_adsorbed_ang": {"Si–F": [[1.599, 1.821], [1.599, 1.773]]}, "angles_free_and_adsorbed_deg": {"at its bonded Si": [[100.6], [94.0]]}, "largest_move_in_the_slab_but_for_H_ang": {"O": 0.41}, "shortest_distance_to_its_periodic_images_ang": 9.49}, "parts_of_the_energy_eV": {"straining_the_slab": 1.18, "straining_the_adsorbate": 0.9, "joining_the_two_in_those_shapes": -4.83}, "rVV10's_term_within_the_whole_eV": -0.29, "bader_charges_e": {"net_on_the_adsorbate's_atoms": 0.03, "at_its_closest_bonds_before_and_after": {"adsorbate Si (which had bonds to 2 F)": [1.75, 1.77], "surface O (which had bonds to 2 Hf)": [-1.25, -1.52], "adsorbate F (which had bonds to 1 Si)": [-0.88, -0.88], "surface Hf (which had bonds to 6 O)": [2.69, 2.74]}}, "dipole_of_the_free_adsorbate_debye": 0.97, "shift_of_the_vacuum_level_on_adsorption_eV": 0.39, "vibrations": {"about": "Harmonic and unscaled. The slab is fixed but for atoms bonded to the adsorbate (unless 6.5 or more times as heavy as their partner), so some modes are partly the slab's. The zero-point change is with all of it fixed. The adsorbed list has only modes with over 12% of their kinetic energy on the adsorbate, so it may lack the Si–O stretching against the surface, in which mostly the slab's lighter atom moves. Modes against the surface are rough, and those under 100 cm⁻¹ aren't listed.", "free_per_cm": [864, 845, 340], "adsorbed_per_cm": [848, 552, 519, 412, 359, 319, 279, 260, 245, 174, 131, 129], "change_of_zero_point_energy_on_adsorption_eV": 0.05}, "other_relaxed_structures": [{"binding": "Its Si is bonded to 2 O of the surface; 1 of its F is bonded to 1 Hf of the surface. Within the slab 2 Hf–O bonds opened.", "closest_bonds": ["adsorbate Si (which had bonds to 2 F) to surface O (which had bonds to 3 Hf), 1.60 Å", "adsorbate Si (which had bonds to 2 F) to surface O (which had bonds to 2 Hf), 1.61 Å"], "energy_from_the_same_zero_eV": -0.44}], "structure": {"about": "In Å, from the slab's nearest atom, with z along the outward normal.", "cell_ang": [[11.87, 0.0, 0.0], [-4.945, 11.033, 0.0], [0.0, 0.0, 26.0]], "adsorbate": ["Si 0.25 0.81 1.45", "F -1.40 1.42 1.23", "F 1.03 2.27 0.69"], "nearest_atoms_of_the_slab": ["O 0.00 0.00 0.00", "Hf 1.44 2.98 -1.35", "Hf -1.81 0.87 -0.92", "O -0.58 2.42 -1.34", "O -2.91 2.74 -0.51", "O 3.43 2.58 -0.65", "O 1.88 1.01 -1.96", "O 0.32 4.76 -1.04", "O -2.92 -1.06 -0.54", "Hf 0.96 -0.95 -1.58", "O 2.74 -0.99 -0.49", "Hf -1.69 4.24 -1.22", "Hf 3.95 0.57 -1.18"]}}, "orbital_levels_from_the_vacuum_eV": {"about": "A thin slab's edges differ from a thick crystal's, and may be those of either face. An empty level within 1.2 eV of the vacuum is left out.", "r²SCAN+rVV10": {"clean_slab_over_the_whole_zone": {"highest_filled": -6.84, "lowest_empty": -2.36}, "free_adsorbate": {"highest_filled": -7.35, "lowest_empty": -2.88}, "clean_slab_on_the_mesh": {"highest_filled": -6.86, "lowest_empty": -2.3}, "with_the_adsorbate_on_the_mesh": {"highest_filled": -6.09, "lowest_empty": -2.7, "shares_of_those_on_the_adsorbate": [0.85, 0.0]}}, "HSE06": {"clean_slab_over_the_whole_zone": {"highest_filled": -7.52, "lowest_empty": -1.91}, "free_adsorbate": {"highest_filled": -7.97, "lowest_empty": -2.58}, "with_the_adsorbate_on_the_mesh": {"highest_filled": -6.58, "lowest_empty": -2.24, "shares_of_those_on_the_adsorbate": [0.85, 0.0]}}}, "runs_below": "They are those on the slab with its adsorbate, and any that ran out of memory. The references' had like inputs, and are left out with their warnings. The first steps were stopped after six on purpose, which the DFT code can call a failure.", "run_times": ["search for poses with the learned potential PET-MAD-S 1.6.0 and D3 (111 atoms): 840 s on 16 vCPUs (AMD EPYC).", "r²SCAN+rVV10 first steps from several poses in the DFT code (111 atoms): 185 s on 8 vCPUs (Intel Xeon).", "r²SCAN+rVV10 relaxation, 3 runs (111 atoms): 58 to 234 s each on 8 vCPUs (AMD EPYC, Intel Xeon).", "r²SCAN+rVV10 forces at displaced structures, for vibrations, in the DFT code (111 atoms): 824 s on 8 vCPUs (AMD EPYC).", "r²SCAN+rVV10 single point, 2 runs (111 atoms): 468 to 1,042 s each on 8 vCPUs (AMD EPYC, AMD EPYC 9755).", "rev-vdW-DF2 and RPBE single points (111 atoms): 41 s on 8 vCPUs (AMD EPYC).", "HSE06 single point (111 atoms): 488 s on 8 vCPUs (AMD EPYC).", "ωB97M-V single point (111 atoms): 1,721 s on 8 vCPUs (AMD EPYC)."]}